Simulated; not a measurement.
{"formula": "Zr2MnFe", "space_group": "P4/mmm", "property": "magnetic ordering temperature, exchange couplings and magnons", "method": {"name": "r²SCAN linear response, with a classical Monte Carlo", "program": "The DFT code and UppASD 6.0.2"}, "notes": ["The spins are turned slightly, with all the electrons free to relax, and the energy is mapped on E = −Σ J e·e over pairs of unit vectors, so a positive J favours parallel spins.", "The Curie–Weiss temperature is much rougher than an ordering temperature, and can have the wrong sign where couplings compete.", "A coupling's neighbours are the number of such pairs that an atom of its first site has, on average.", "The remaining notes are on the crystal's structure and ground state.", "r²SCAN puts the magnetic metals Cr, Fe and Co too low in energy beside many of their compounds, so one that has been made can seem unstable, most of all where that element is among its competing phases.", "r²SCAN can give a metal moments that are too large, or that the real one lacks, and can choose the wrong order."], "caution": "Some of these results are doubtful; see the notes after them.", "values": {"curie_temperature_K": 763, "mean_field_temperature_K": 1020, "curie_weiss_temperature_K": 961, "model_keeps_the_order": true, "magnon_bandwidth_meV": 386, "spin_wave_stiffness_meV_Å2": 958, "exchange_stiffness_pJ_per_m": 19, "mean_spins_with_what_they_induce_μB": {"Mn": 2.7, "Fe": 1.69}, "chief_couplings": [{"pair": "Mn–Mn", "distance_Å": 3.25, "neighbours": 4, "J_meV": 39.8}, {"pair": "Mn–Mn", "distance_Å": 6.5, "neighbours": 4, "J_meV": 10.8}, {"pair": "Mn–Mn", "distance_Å": 6.73, "neighbours": 2, "J_meV": 10.6}, {"pair": "Fe–Fe", "distance_Å": 3.25, "neighbours": 4, "J_meV": 33.7}, {"pair": "Mn–Fe", "distance_Å": 3.36, "neighbours": 2, "J_meV": 37.9}, {"pair": "Mn–Fe", "distance_Å": 4.68, "neighbours": 8, "J_meV": -2.4}, {"pair": "Mn–Fe", "distance_Å": 5.69, "neighbours": 8, "J_meV": -5.2}]}, "structure": {"cell": {"a": 3.248, "c": 6.726}, "sites": [["Zr", "2g", 0, 0, 0.2668], ["Mn", "1c", 0.5, 0.5, 0], ["Fe", "1d", 0.5, 0.5, 0.5]], "relaxed_in": "r²SCAN", "starting_structure": "a calculated one from the Alexandria database"}, "ground_state": {"method": "r²SCAN", "program": "dft", "energy_above_hull_meV_per_atom": 114, "magnetic_order": "ferrimagnetic"}, "notes_on_the_results": {"notes": ["In this calculation it is a metal. The moment on Zr (0.78 μB) counts as induced, and not as a spin. Induced moments are by Hirshfeld's partitioning. The spins of Fe are given the atoms' own moments, by Hirshfeld's partitioning, since the DFT code's figure for the moment that turns with each is much smaller, or of the other sign. The magnons depend on that choice, and are rough.", "All of one atom's couplings add up to: Mn +266, Fe +205 meV. The model fades them out between 12 and 24 Å, and each sum is of the faded ones, though the chief couplings are given whole.", "In the model this order is stable against every small turn, so no spiral, canting or other order lies lower.", "Couplings that oppose this order cancel 32% of those that favour it. The Monte Carlo's figure is sensitive to errors in that share.", "The magnons are from linear spin-wave theory without anisotropy. Their stiffness is the geometric mean of three principal values that run from 860 to 1200 meV Å². The stiffness is for the crystal's own net moment, which is 0.79 times the sum of the model's spins. The higher magnons would be broadened by the electrons' spin flips.", "The response is on a k-mesh of 1,800 points, with a smearing of 0.1 eV.", "A metal's distant couplings converge slowly. In our test on 142 metals of up to 16 atoms, by the force theorem, a k-mesh 1.5 times as fine, with the couplings faded out by 36 Å, changed the mean-field temperature by a median 1%. It changed those stiffnesses and magnon speeds that we would give as values by a median 3%, and one in ten by over 14%, and it reversed the order's stability against small turns in 9 of the metals."]}, "run_times": {"this_property": ["r²SCAN single point (4 atoms, 196 k-points, spin-polarised, light settings): 5 s on 4 vCPUs (AMD EPYC).", "r²SCAN single point with exchange couplings (4 atoms, 1,800 k-points, spin-polarised): 11 min on 4 vCPUs (Intel Xeon).", "UppASD, classical Heisenberg Monte Carlo temperature scan with the model's ground state and spin waves (2 spins and 1,662 couplings per cell, supercells of some thousands of spins): 7.9 min on 4 vCPUs (AMD EPYC).", "Together these used 75 vCPU-minutes."]}}